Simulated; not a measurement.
{"formula": "SrMgIn3", "space_group": "I-4m2", "property": "phonon-limited electrical resistivity", "method": {"name": "Harmonic phonons and their coupling to the electrons by linear response in r²SCAN, without spin–orbit coupling, and then the Boltzmann equation, whose result our own script scales to the converged plasma energy", "program": "dft", "known_error": "In our tests it gave 0.35 to 1.6 times the measured resistivities of 37 compounds, and typically 0.85 times."}, "notes": ["The mesh of phonons stands for a supercell 12 Å wide. The electrons' smearing of 0.4 eV, with which the phonons were calculated, can hide a weak charge-density wave. For the sums over the Fermi surface, the phonons and their coupling were interpolated onto a much denser mesh.", "The resistivity that is given without an axis is the inverse of the conductivity's mean over directions, the mean free path is a mean too, and the plasma energy a root mean square.", "In our tests on 20 superconductors, λ in r²SCAN was typically 1.5 times the value inferred from experiment."], "caution": "Some of these results are doubtful; see the notes after them.", "structure": {"cell": {"a": 4.697, "c": 12.68}, "sites": [["Sr", "2a", 0, 0, 0], ["Mg", "2c", 0, 0.5, 0.25], ["In", "2d", 0, 0.5, 0.75], ["In", "4e", 0, 0, 0.389]], "relaxed_in": "r²SCAN", "starting_structure": "a calculated one from the Materials Project"}, "values": {"resistivity_300K_microohm_cm": 19, "resistivity_by_axis_300K_microohm_cm": {"a": 16, "c": 34}, "resistivity_rise_300K_percent_per_K": 0.34, "resistivity_77K_microohm_cm": 4.0, "resistivity_of_8nm_wire_along_best_of_three_axes_300K_microohm_cm": 37, "current_weighted_mean_free_path_300K_nm": 14, "drude_lifetime_300K_fs": 14, "electronic_thermal_conductivity_by_wiedemann_franz_300K_W_per_m_K": 39, "plasma_energy_eV": 4.3, "plasma_energy_by_axis_eV": {"a": 4.8, "c": 3.1}, "root_mean_square_fermi_speed_1e6_m_per_s": 0.92, "states_of_both_spins_at_fermi_level_per_eV_per_atom": 0.23, "electron_phonon_coupling_lambda": 0.3, "transport_electron_phonon_coupling": 0.3, "phonon_energy_below_which_half_of_the_transport_coupling_lies_meV": 7.2, "phonon_energy_below_which_half_of_the_resistivity_at_77K_lies_meV": 6.8}, "ground_state": {"method": "r²SCAN", "program": "dft", "energy_above_hull_meV_per_atom": 0, "magnetic_order": "none"}, "notes_on_the_results": {"notes": ["In μΩ cm, the resistivity is 1207 times the transport coupling, λ_tr, over the square of the plasma energy in eV, times 0.98 for how fully 300 K excites the phonons, and times 0.96 for the rest: the current favours the states that scatter least, and the bands change within kT of the Fermi level. The rise with temperature and the value at 77 K are by Ziman's formula, which at 77 K lay 10 to 80% above the full Boltzmann equation in our tests.", "The wire is a square one along b, the best of three directions at right angles, whose walls scatter every electron diffusely. Wires in other directions may differ: in our two tests on cubic metals, they gave up to 7% more in NiAl, and about twice as much in ReO₃.", "The mean free path isn't scaled to the converged plasma energy, and its convergence with the mesh for the Fermi surface wasn't checked. With an eighth of the points on the mesh for the Fermi surface, the resistivity comes out 2% higher, and the wire's differs by 9%. The full mesh's density of states is within 3% of the converged one. The phonons' own mesh wasn't refined. The phonons were calculated directly at none of the wavevectors that would double the primitive cell, so an instability there could be missed.", "The remaining notes are on the crystal's structure and ground state.", "Learned potentials relaxed some other structures of this formula and put them higher, and DFT didn't calculate them, so one may still be lower."]}, "run_times": {"this_property": ["r²SCAN single point, 2 runs (5 atoms): 5 s (75 k-points) and 14 s (800 k-points) on 4 vCPUs (AMD EPYC).", "r²SCAN relaxation (5 atoms, 256 k-points, 5 steps): 12 s on 4 vCPUs (AMD EPYC).", "r²SCAN DFPT electron–phonon coupling with its ground state, Boltzmann resistivity and Eliashberg equations (5 atoms, 243 k-points, 9-point q-mesh, 4,608-point fine k- and q-mesh): 15 min on 16 vCPUs (AMD EPYC).", "Together these used 3.9 vCPU-hours."]}}